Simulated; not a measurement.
{"formula": "K4V2O7", "space_group": "C2/m", "property": "electric field gradients and quadrupole couplings", "method": {"name": "r²SCAN", "program": "dft", "known_error": "In our tests on 74 crystals, 83 quadrupole couplings of various elements lay typically 10% from the measured ones, and within 25% four times in five, though small ones can be far off."}, "notes": ["The gradients are for atoms at rest. Vzz is the tensor's principal value of largest size. A coupling is the size of eQVzz/h, for the isotope's tabulated quadrupole moment Q (Stone, IAEA, INDC(NDS)-0833, 2021). A site's number counts its element's sites in the structure's order.", "The remaining notes are on the crystal's structure and ground state.", "In a chromate or an alkali metal's vanadate, the gap in r²SCAN can be too wide, as four were by 15 to 23% in our tests."], "caution": "Some of these results are doubtful; see the notes after them.", "structure": {"cell": {"a": 10.324, "b": 6.2, "c": 7.211, "beta": 102.11}, "sites": [["K", "2a", 0, 0, 0], ["K", "2c", 0, 0, 0.5], ["K", "4i", 0.3236, 0, 0.3011], ["V", "4i", 0.3624, 0, 0.7975], ["O", "2b", 0, 0.5, 0], ["O", "4i", 0.2139, 0, 0.8587], ["O", "8j", 0.1198, 0.2781, 0.3289]], "relaxed_in": "r²SCAN", "starting_structure": "a calculated one from the Materials Project"}, "values": {"sites": {"K1": {"Vzz_1e21_V_per_m2": -2.92, "asymmetry": 0.12, "isotope": "39K", "quadrupole_coupling_size_MHz": 4.26, "highest_NQR_line_MHz": 2.14}, "K2": {"Vzz_1e21_V_per_m2": 3.85, "asymmetry": 0.48, "isotope": "39K", "quadrupole_coupling_size_MHz": 5.61, "highest_NQR_line_MHz": 2.91}, "K3": {"Vzz_1e21_V_per_m2": -0.93, "asymmetry": 0.76, "isotope": "39K", "quadrupole_coupling_size_MHz": 1.35, "highest_NQR_line_MHz": 0.738}, "V": {"Vzz_1e21_V_per_m2": 4.03, "asymmetry": 0.31, "Vzz_axis": "at 65° to its shortest bond (to O)", "isotope": "51V", "quadrupole_coupling_size_MHz": 5.06, "highest_NQR_line_MHz": 1.07}, "O1": {"Vzz_1e21_V_per_m2": 4.45, "asymmetry": 0.06, "isotope": "17O", "quadrupole_coupling_size_MHz": 2.75, "highest_NQR_line_MHz": 0.825}, "O2": {"Vzz_1e21_V_per_m2": 1.95, "asymmetry": 0.98, "isotope": "17O", "quadrupole_coupling_size_MHz": 1.2, "highest_NQR_line_MHz": 0.319}, "O3": {"Vzz_1e21_V_per_m2": 1.93, "asymmetry": 0.93, "isotope": "17O", "quadrupole_coupling_size_MHz": 1.2, "highest_NQR_line_MHz": 0.32}}}, "ground_state": {"method": "r²SCAN", "program": "dft", "energy_above_hull_meV_per_atom": 0, "magnetic_order": "none"}, "notes_on_the_results": {"notes": ["By Löwdin's projections, V's d orbitals hold 3.34 electrons, and dxy + dx²−y² − (dxz + dyz)/2 − dz² is +0.16, with z along the axis of Vzz. These counts move charge from anions to cations, so they compare only between sites with like neighbours, and to about 0.03 electron. A positive imbalance makes Vzz more positive, but uneven p orbitals, which aren't counted, often outweigh it.", "Where the asymmetry is near 1, Vzz's sign and axis say little."]}, "run_times": {"this_property": ["r²SCAN single point with electric field gradients (13 atoms, 180 k-points): 15 s on 4 vCPUs (AMD EPYC).", "r²SCAN single point (13 atoms, 180 k-points): 25 s on 4 vCPUs (AMD EPYC).", "Together these used 2.7 vCPU-minutes."]}}